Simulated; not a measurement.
{"formula": "CaGeO3", "space_group": "P-1", "property": "point defect", "of": {"defect": "La on Ca's site", "site": ["Ca", "2i", 0.2613, 0.426, 0.7084]}, "method": {"name": "HSE06 supercell at one k-point, with the atoms relaxed from where r²SCAN left them after a search in PBEsol, and corrected for its size, with r²SCAN's changes of energy in a larger supercell of 150 atoms", "program": "VASP 6.6.1, with our DFT code for the band gap and the permittivities, and pydefect 0.10.1 for the correction", "known_error": "Twenty donors' levels were 0.13 eV from measured ones on average, but the eight deeper than 0.1 eV were 0.3 off and the worst 1.2; those tests had no larger supercell and no relaxation in the hybrid."}, "notes": ["Where La has a partly filled d or f shell, its levels are less sure, since its starting structures and spins come from semilocal functionals, and a hybrid too can misplace such a shell.", "The remaining notes are on the crystal's structure and ground state.", "A real form can lie above another if it is made at high pressure or temperature. DFT can also misrank two forms, as r²SCAN puts rutile above anatase, and hcp Co above bcc.", "The gap in r²SCAN is typically 20 to 30% too narrow, by our tests."], "caution": "Some of these results are doubtful; see the notes after them.", "values": {"host_band_gap_eV": 5.49, "stable_charges": null, "transition_levels": [{"charges": "+1/-1", "above_valence_band_eV": null, "below_conduction_band_eV": null}]}, "structure": {"cell": {"a": 7.301, "b": 7.543, "c": 8.135, "alpha": 103.48, "beta": 94.69, "gamma": 90.11}, "sites": [["Ca", "2i", 0.0305, 0.2536, 0.0124], ["Ca", "2i", 0.2586, 0.9268, 0.7078], ["Ca", "2i", 0.2613, 0.426, 0.7084], ["Ge", "2i", 0.2221, 0.5558, 0.3223], ["Ge", "2i", 0.2251, 0.1063, 0.3184], ["Ge", "2i", 0.4466, 0.7738, 0.0945], ["O", "2i", 0.026, 0.5735, 0.192], ["O", "2i", 0.0278, 0.0239, 0.1883], ["O", "2i", 0.2252, 0.6373, 0.538], ["O", "2i", 0.2304, 0.1267, 0.5321], ["O", "2i", 0.2594, 0.3197, 0.2707], ["O", "2i", 0.2892, 0.7257, 0.9194], ["O", "2i", 0.3165, 0.2292, 0.904], ["O", "2i", 0.4186, 0.6296, 0.2387], ["O", "2i", 0.421, 0.9969, 0.2261]], "relaxed_in": "r²SCAN", "starting_structure": "a measured one from the Crystallography Open Database"}, "ground_state": {"method": "r²SCAN", "program": "our DFT code", "energy_above_hull_meV_per_atom": 12, "magnetic_order": "none"}, "notes_on_the_results": {"notes": ["Charges from +1 to −1 were calculated, in a supercell of 60 atoms whose images lie 9.7 Å apart. There, at one mean-value k-point, away from Γ, VASP relaxed 62 defect structures with PBEsol, and then, with r²SCAN, the best at each charge that the defect held. A relaxation stops, often at its first step in the second functional, once it is predicted to gain under 4 meV more in the first or 8 meV in the second, and that gain is counted. One that runs out of steps may have up to 50 meV left. The size correction (after Kumagai and Oba) uses a static permittivity of 7.3 to 8.2 by axis. Each of three sites of Ca had its own search through the charges. The numbers here are for the site Ca3, on which the defect costs least in r²SCAN, to within 0.05 eV, at a charge of 0.", "VASP then relaxed the perfect cell and four of the defect's structures in HSE06, on the same lattice. The perfect cell's atoms moved by up to 0.02 Å, which gained 0.04 eV, and the defect's structures were given the same moves beforehand. The valence-band top is the perfect cell's highest level, moved by r²SCAN's step from its k-point to the true top. The gap of 5.49 eV is HSE06's by our DFT code on r²SCAN's structure, plus the 0.07 eV by which relaxing widened it at the cell's k-point.", "With r²SCAN, VASP also relaxed the states that are stable or nearly so in a larger supercell, of 150 atoms whose images lie 12.3 Å apart, and corrected them likewise. That changed their energies by +0.01 eV at +1, +0.08 eV at 0 and +0.30 eV at −1. HSE06 wasn't run in that cell, and its energies at those charges are given the same changes.", "As the Fermi level rises through the gap, the defect's charge seems to go from +1 to −1. (+1/−1) isn't settled: at a charge of 0, the study in r²SCAN, with self-interaction taken out, traps its electron, and the hybrid binds it less than that study does, and by under 0.6 eV if at all, starting from a structure from that study. Whatever that state's energy, the charges +1 and −1 cross 4.87 eV above the valence-band top and 0.62 eV below the conduction-band bottom, so the donor level is at least that deep. The charge of −1 may not be stable at all, since the state at a charge of 0 may lie lower.", "Counting from the valence-band top, the study from r²SCAN's energies, in HSE06's gap of 5.42 eV on r²SCAN's structure, has (+1/0) at 4.31 eV; (0/−1) unsettled at 5.08 eV. That study's energy at a charge of 0 isn't plain r²SCAN's, whose self-interaction tends to spread a carrier. The trapped electron's energy is taken from its orbital, as calculated in the same structure without that carrier.", "At a charge of +1, it has 7 O at 2.37 to 2.58 Å, where Ca had 6 O at 2.31 to 2.51 Å. At a charge of −1, it has 7 O at 2.41 to 2.55 Å, where Ca had 6 O at 2.31 to 2.51 Å, and lies 0.4 Å off the site, and one Ge atom has moved 1.1 Å off its site.", "The defect's own relaxation in HSE06 gained 0.02 eV at +1 and 0.05 eV at −1. With self-interaction taken out, the study in r²SCAN traps an electron 1.11 eV from the conduction-band bottom, at a charge of 0. Methods can differ by half an eV or more on such a carrier, even on one structure.", "The levels on the other sites are only for information, and are from r²SCAN's energies in the first supercell, counted from HSE06's valence-band top. On Ca1 it costs 0.31 eV more in mid-gap, and has (+1/0) at 4.29 eV; (0/−1) unsettled at 4.50 eV. On Ca2 it costs 0.27 eV more in mid-gap, and has (+1/−1) at 4.33 eV.", "These further numbers aren't settled. A state at a charge of 0 isn't counted, since a carrier is bound less than in r²SCAN with its self-interaction taken out. If it is counted, then by HSE06's own states, at +1, 0 and −1, the metastable (+1/0) lies 0.34 eV below the conduction-band bottom.", "This La has its usual valence at a charge of +1, so at −1 the last electrons may be trapped on the host's atoms beside it. Only the nearest neighbours are listed, so longer bonds may be left out. An element's sites are numbered in the order in which the structure lists them.", "HSE06 often makes so wide a gap too narrow, by a few tenths of an eV or, in the widest, by over 2 eV, so levels may lie further from one edge or both than is given, and one just inside the true gap may be missed.", "The remaining notes are on the crystal's structure and ground state.", "The crystal lies 12 meV per atom above another structure of this formula, one from the Materials Project in space group I4_1/a."]}, "run_times": {"this_property": ["Our DFT code, r²SCAN single point (30 atoms, 24 k-points): 8 s on 16 vCPUs (AMD EPYC).", "Our DFT code, HSE06 single point with band energies (30 atoms, 18 k-points, bands at 6 k-points): 3.8 min on 16 vCPUs (AMD EPYC).", "Our DFT code, r²SCAN single point with band energies (30 atoms, 48 k-points, bands at 4 k-points): 12 s on 16 vCPUs (AMD EPYC).", "Our DFT code, r²SCAN DFPT Γ-point phonons, permittivity and Born charges with their ground state (30 atoms, 24 k-points, further k-points of its own for the field's response): 2.0 min on 16 vCPUs (AMD EPYC).", "pydefect, finite-size charge corrections, 88 runs: 1 to 4 s each on 4 vCPUs, summing to 2.9 min.", "Its runs, timed or not, include those on the perfect crystal, and the semilocal search for the defect's structures."]}}